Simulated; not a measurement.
{"formula": "Zn2In", "space_group": "Fd-3m", "property": "electric field gradients and quadrupole couplings", "method": {"name": "r²SCAN", "program": "dft", "known_error": "In our tests on 74 crystals, 83 quadrupole couplings of various elements lay typically 10% from the measured ones, and within 25% four times in five, though small ones can be far off."}, "notes": ["The gradients are for atoms at rest. Vzz is the tensor's principal value of largest size. A coupling is the size of eQVzz/h, for the isotope's tabulated quadrupole moment Q (Stone, IAEA, INDC(NDS)-0833, 2021).", "Spin–orbit coupling is left out, which can move the gradients at and beside In. In our tests it moved some heavy elements' by next to nothing, and Bi's in Bi₂Se₃ by over half."], "structure": {"origin_choice": 2, "cell": {"a": 7.568}, "sites": [["Zn", "16c", 0, 0, 0], ["In", "8b", 0.375, 0.375, 0.375]], "relaxed_in": "r²SCAN", "starting_structure": "a calculated one from the Open Quantum Materials Database"}, "values": {"sites": {"Zn": {"Vzz_1e21_V_per_m2": -2.86, "asymmetry": 0.0, "Vzz_axis": "along ⟨111⟩", "isotope": "67Zn", "quadrupole_coupling_size_MHz": 8.44, "highest_NQR_line_MHz": 2.53}, "In": {"Vzz_1e21_V_per_m2": 0.0}}}, "ground_state": {"method": "r²SCAN", "program": "dft", "energy_above_hull_meV_per_atom": 104, "magnetic_order": "none"}, "notes_on_the_results": {"notes": ["Among the atoms of Zn, Vzz lies along 4 different directions.", "The remaining notes are on the crystal's structure and ground state.", "Another structure of this formula, one from Alexandria in space group P6_3/mmc, lies 22 meV per atom below the crystal."]}, "run_times": {"this_property": ["r²SCAN single point with electric field gradients, 2 runs (6 atoms): 15 s (12×12×12 k-mesh) and 20 s (15×15×15 k-mesh) on 4 vCPUs (Intel Xeon)."]}}